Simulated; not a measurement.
{"formula": "CdSe", "space_group": "P6_3mc", "property": "point defect", "of": {"defect": "Cd on Se's site", "site": ["Se", "2b", "1/3", "2/3", 0.4379]}, "method": {"name": "HSE06 supercell at one k-point, with the atoms held where r²SCAN+rVV10 left them after a search in PBEsol, and corrected for its size", "program": "VASP 6.6.1, with our DFT code for the band gap and the permittivities, and pydefect 0.10.1 for the correction", "known_error": "This sort of defect wasn't checked systematically, but donors' levels deeper than 0.1 eV were 0.3 eV from measured ones on average, and anion vacancies' 0.5 eV."}, "notes": ["Charges from +2 to −4 were calculated, in a supercell of 56 atoms whose images lie 11.4 Å apart. There, at one mean-value k-point, away from Γ, VASP relaxed 20 defect structures with PBEsol, and then, with r²SCAN+rVV10, the best at each charge that the defect held. A relaxation stops, often at its first step in the second functional, once it is predicted to gain under 4 meV more in the first or 8 meV in the second, and that gain is counted. One that runs out of steps may have up to 50 meV left. The size correction (after Kumagai and Oba) uses a static permittivity of 9.7 to 9.9 by axis. Of two sites it is on the one that is lowest at a charge of −4, by 0.08 eV in PBEsol. Its other charges were started only there, and on another site its levels may differ.", "Only the nearest neighbours are listed, so longer bonds may be left out.", "The remaining notes are on the crystal's structure and ground state.", "A crystal with this formula and space group has been made, but this one began from another, predicted structure, and needn't have the same arrangement of atoms."], "caution": "Some of these results are doubtful; see the notes after them.", "values": {"host_band_gap_eV": 1.55, "stable_charges": null, "transition_levels": [{"charges": "+2/+1", "above_valence_band_eV": null, "below_conduction_band_eV": null}, {"charges": "+1/0", "above_valence_band_eV": null, "below_conduction_band_eV": null}]}, "structure": {"cell": {"a": 4.316, "c": 14.081}, "sites": [["Cd", "2a", 0, 0, 0], ["Cd", "2b", "1/3", "2/3", 0.2501], ["Se", "2a", 0, 0, 0.1877], ["Se", "2b", "1/3", "2/3", 0.4379]], "relaxed_in": "r²SCAN+rVV10", "starting_structure": "a calculated one from the Open Quantum Materials Database"}, "ground_state": {"method": "r²SCAN+rVV10", "program": "our DFT code", "energy_above_hull_meV_per_atom": 0, "magnetic_order": "none"}, "notes_on_the_results": {"notes": ["VASP then ran HSE06 on two of the defect's structures and on the perfect cell, with the atoms held. Those are the states that were stable in r²SCAN or might become so, and the hybrid hasn't tested any other charge. The valence-band top is the perfect cell's highest level, moved by r²SCAN's step from its k-point to the true top, and the gap of 1.6 eV is HSE06's by our DFT code.", "As the Fermi level rises through the gap, the defect's charge seems to go from +2 to +1, then 0. (+2/+1) isn't settled: at a charge of +1, the search for a trapped electron found only one that has at most a quarter of its orbital on any one atom, and whose depth this method can't give. Such a carrier can still be a small polaron that one atom shares with its neighbours. By r²SCAN or r²SCAN+rVV10, with the self-interaction taken out, most that we examined had over two thirds of their orbital on seven atoms. Whatever that state's energy, the charges +2 and 0 cross 1.50 eV above the valence-band top and 0.06 eV below the conduction-band bottom. (+1/0) isn't settled: at a charge of +1, the search for a trapped electron found only one that has at most a quarter of its orbital on any one atom, and whose depth this method can't give. The charge of 0 may not be stable at all, since the state at a charge of +1 may lie lower. No negative state was found to be stable in the gap.", "Counting from the valence-band top, the study from r²SCAN+rVV10's energies, in the same gap, has (+2/0) unsettled at 1.26 eV.", "At a charge of 0, it has 4 Cd at 2.74 to 2.81 Å, where Se had 4 Cd at 2.64 Å, and lies 0.3 Å off the site, and 2 Cd atoms have moved 0.8 to 0.9 Å off their sites. At a charge of +2, it has 4 Cd at 3.10 to 3.13 Å, where Se had 4 Cd at 2.64 Å.", "The remaining notes are on the crystal's structure and ground state.", "At its size, the gap in r²SCAN+rVV10 is typically 20 to 40% too narrow, by our tests, and can be under half the real one."]}, "run_times": {"this_property": ["Our DFT code, r²SCAN single point, 2 runs (8 atoms): 8 s (54 k-points) and 14 s (243 k-points) on 4 vCPUs (AMD EPYC).", "Our DFT code, r²SCAN single point with band energies, 3 runs (8 atoms): from 9 s (54 k-points, bands at 3 k-points) to 13 s (54 k-points, bands at 46 k-points) on 4 vCPUs (AMD EPYC), summing to 34 s.", "Our DFT code, HSE06 single point (8 atoms, 98 k-points): 45 s on 16 vCPUs (AMD EPYC).", "Our DFT code, r²SCAN DFPT Γ-point phonons, permittivity and Born charges with their ground state (8 atoms, 147 k-points, 400-point k-mesh for the density and further k-points of its own for the field's response): 86 s on 16 vCPUs (AMD EPYC).", "pydefect, finite-size charge corrections, 29 runs: 2 to 4 s each on 4 vCPUs, summing to 69 s.", "Its runs, timed or not, include those on the perfect crystal, and the semilocal search for the defect's structures."]}}